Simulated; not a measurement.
{"formula": "CrO2", "space_group": "P4_2/mnm", "property": "relaxed structure and ground state", "method": {"name": "r²SCAN+D4", "program": "dft", "in_general": "The crystal is relaxed with density functional theory in a plane-wave PAW code, using r²SCAN+D4, with spin. That is r²SCAN, a meta-GGA functional, with the D4 correction for dispersion forces. DFT starts from a learned potential's guess (PET-MAD or PET-OMat) where that lies near the starting structure, and from the starting structure too where the guess goes far. A few collinear magnetic orders are tried wherever a moment survives, and the relaxation keeps the starting symmetry unless such an order lowers it. All this is at 0 K, for perfectly ordered crystals, without zero-point energy, spin–orbit coupling or a Hubbard U. D4 adds an attraction between pairs of atoms, whose strength goes by their elements, their numbers of neighbours and their estimated charges, and a term for triples. For many elements the pairs' strength can change abruptly with the number of neighbours, which put steps of up to 40 meV per atom in the energies of their measured crystals as we scaled the cells. Such steps turned up with Be, Na, Mg, K, Ca, Cr, Mn, Fe, Co, Ni, Rb, Sr, Tc, Ru, Pd, In, Sn, Cs, Ba, Eu, Re, Os, Tl and Pb, though seldom with some of them. Smaller ones, of up to about 7 meV per atom, also turned up with some of the other elements, most often Mo and W.", "caveats": ["The ground state's runs didn't search the filling of the open d or f shell, so a state of lower energy, perhaps with a gap, may have been missed."]}, "notes": ["The dispersion term of r²SCAN+D4 can change abruptly with an atom's number of neighbours. As we scaled measured crystals' cells, this put steps of up to 41 meV per atom in the energies of some with Cr. We didn't check this crystal or its elements' references for such a step. One could make its cell and energy wrong."], "values": {"volume_Å3_per_atom": 9.34, "density_g_per_cm3": 4.98, "formation_energy_eV_per_atom": -2.255, "band_gap_eV": 0.0, "magnetic_order": "ferromagnetic", "net_spin_moment_μB_per_formula_unit": 2.0, "largest_atomic_spin_moment_μB": 1.82}, "structure": {"cell": {"a": 4.39, "c": 2.907}, "sites": [["Cr", "2a", 0, 0, 0], ["O", "4f", 0.3026, 0.3026, 0]], "relaxed_in": "r²SCAN+D4", "starting_structure": "a measured one from the Crystallography Open Database", "before_relaxation": {"space_group": "P4_2/mnm", "cell": {"a": 4.421, "c": 2.917}, "sites": [["Cr", "2a", 0, 0, 0], ["O", "4f", 0.301, 0.301, 0]]}}, "measured": ["Measured at an unlisted temperature: a = 4.421 Å and c = 2.917 Å (Baur and Khan, Acta Crystallographica B, 1971; COD 9007540). The relaxed volume is 1.7% smaller. In the measured cell, the relaxed fractional coordinates put every atom within 0.01 Å of its measured place."], "notes_on_the_results": {"notes": ["Relaxed CrO₂: space group P4_2/mnm, 6 atoms in the primitive cell, 9.34 Å³ per atom, 4.98 g/cm³", "Neighbours: Cr has 6 O (2 at 1.88 and 4 at 1.90 Å) [CrO₆ octahedron, angles 80 to 100°]. O has 3 Cr (1 at 1.88 and 2 at 1.90 Å). The shortest Cr–Cr distance is 2.91 Å.", "Formation energy: −2.255 eV per atom, from antiferromagnetic bcc Cr (space group Im-3m) and O₂ molecules.", "Magnetism: ferromagnetic, with a net moment of 2.00 μB per formula unit (μ₀M = 0.832 T). The moments within atomic spheres, whose radii are about 0.4 of each atom's shortest bond and so grow with it, are Cr 1.82, O −0.11 μB.", "This is the lowest state found from 16 collinear starts. On the structure relaxed from parallel spins, rougher runs with fewer k-points give the states these energies in meV per Cr, by the share of Cr–Cr pairs that are opposed: parallel, 0; none at 2.91 Å, 1/4 at 3.43 Å and half at 4.39 Å, +49; half at 2.91 Å, 1/4 at 3.43 Å and none at 4.39 Å, +74; none at 2.91 Å, half at 3.43 Å and half at 4.39 Å, +86; all at 2.91 Å, half at 3.43 Å and half at 4.39 Å, +170. With each relaxed and with the full k-points, the best other state lies 49 meV per Cr higher. The best other state turns over less often than the simplest orders do, as with two layers up and two down, or unevenly, as with one spin in four. The lowest of those simplest orders lies at +151 meV per Cr with the full k-points. The list leaves out further states, from +154 up.", "Band gap (r²SCAN+D4): none, so it is a metal. Its electrons could fill whole bands, but these overlap the next by at least 1.00 eV. The density of states at the Fermi level, averaged over about 0.1 eV, is 0.14 per eV per atom. Its spin polarisation is 100%, in favour of the majority spin. It is a half-metal: the minority spin has a gap of 2.48 eV, with the Fermi level 0.99 eV above the gap's lower edge."]}, "run_times": {"this_calculation": ["r²SCAN+D4 single point, 23 runs: from 2 s (6 atoms, 300 k-points, light settings) to 29 s (12 atoms, 160 k-points, spin-polarised, light settings) on 4 vCPUs, summing to 4.8 min.", "r²SCAN+D4 single point, 4 runs (spin-polarised): from 14 s (12 atoms, 768 k-points) to 41 s (12 atoms, 780 k-points) on 16 vCPUs, summing to 95 s.", "r²SCAN+D4 relaxation (6 atoms, 648 k-points, spin-polarised, 8 steps): 63 s on 4 vCPUs (AMD EPYC).", "r²SCAN+D4 relaxation, 5 runs (spin-polarised): from 40 s (24 atoms, 100 k-points, 7 steps) to 62 s (12 atoms, 350 k-points, 10 steps) on 16 vCPUs, summing to 4.1 min.", "r²SCAN+D4 single point with band energies (6 atoms, 1,536 k-points, bands at 354 k-points, spin-polarised): 9 s on 16 vCPUs (AMD EPYC).", "r²SCAN+D4 single point with band energies (6 atoms, 1,536 k-points, bands at 14 k-points, spin-polarised): 24 s on 4 vCPUs (AMD EPYC).", "Together these used 2.0 vCPU-hours."]}}